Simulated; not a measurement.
{"formula": "Sr2Ca3As4", "space_group": "P2_1/c", "property": "spin–orbit splittings at the band edges", "method": {"name": "r²SCAN with spin–orbit coupling", "program": "dft", "known_error": "In our tests on 11 semiconductors with no atom heavier than tellurium, r²SCAN's split-off energies were typically 5% under the measured ones (in Carrier and Wei, arXiv:cond-mat/0403409), while its gaps are usually too narrow, and its spin splittings have had only one test against measurement (Sakano et al., arXiv:1205.3005)."}, "notes": ["The bands, and so the gap, were made self-consistent with spin–orbit coupling, with no atom moved.", "The crystal has an inversion, which with time reversal keeps every level twofold, so no band's spins are split.", "Coordinates of k are in the reciprocal axes of the conventional cell."], "caution": "The crystal's structure or ground state is in some doubt; see the notes after the results.", "values": {"r²SCAN_gap_without_the_coupling_eV": 0.7, "r²SCAN_gap_with_the_coupling_eV": 0.7, "valence_top_at": "near k = (0, 0, 0.38)", "conduction_bottom_at": "near k = (0, 0.46, 0)", "valence_spin_splitting_meV": 0, "valence_spin_splitting_coefficient_α_eV_Å": 0, "conduction_spin_splitting_meV": 0, "conduction_spin_splitting_coefficient_α_eV_Å": 0}, "structure": {"cell": {"a": 8.422, "b": 7.887, "c": 7.839, "beta": 113.66}, "sites": [["Sr", "4e", 0.3115, 0.1815, 0.451], ["Ca", "2a", 0, 0, 0], ["Ca", "4e", 0.2819, 0.6516, 0.2846], ["As", "4e", 0.0042, 0.1145, 0.6151], ["As", "4e", 0.3969, 0.5381, 0.6763]], "relaxed_in": "r²SCAN+rVV10", "starting_structure": "a guess, made by putting other elements into another crystal's structure, and relaxing or resizing it with learned potentials"}, "ground_state": {"method": "r²SCAN+rVV10", "program": "dft", "energy_above_hull_meV_per_atom": 0, "magnetic_order": "none"}, "notes_on_the_results": {"notes": ["Without the coupling, neither edge is a threefold level that lies clear of the other bands, so no split-off energy is given.", "The remaining notes are on the crystal's structure and ground state.", "At its size, the gap in r²SCAN+rVV10 is typically 20 to 40% too narrow, by our tests, and can be under half the real one."]}, "run_times": {"this_property": ["r²SCAN single point (18 atoms, 3×3×3 k-mesh): 15 s on 4 vCPUs (AMD EPYC).", "r²SCAN single point (18 atoms, 90 k-points): 13 s on 16 vCPUs (AMD EPYC).", "r²SCAN single point with band energies, 6 runs (18 atoms, 48 k-points): from 10 s (bands at 15 k-points) to 25 s (bands at 113 k-points) on 16 vCPUs (AMD EPYC), summing to 96 s.", "r²SCAN+SOC single point with band energies (18 atoms, 36 k-points, with a search for the band edges over many further k-points): 37 s on 16 vCPUs (AMD EPYC).", "Together these used 40 vCPU-minutes."]}}